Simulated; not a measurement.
{"title": "PF₃ breaking its P–F bond, on bare InP(110)", "sort": "an etchant's dissociation", "process": "chemical etching, by neutral molecules or atoms in a vacuum, with no ions, light or solvent", "equation": "the surface + PF₃(g) → F (on 1 In) + PF₂ (on 1 P)", "notation": "A star marks an atom that is bound to the rest of the solid, a dot a dangling bond, and (g) one molecule or atom in the gas.", "surface": "bare InP(110).", "molecules": ["PF₃, phosphorus trifluoride"], "series": [{"series": "A molecule breaks one of its bonds on a bare surface (the surface: bare InP(110))", "what_changes": "the etchant", "here": "PF₃"}, {"series": "A molecule breaks one of its bonds on a bare surface (the etchant: PF₃)", "what_changes": "the surface and its site", "here": "bare InP(110)"}], "method": {"slab": "The slab was cut from the bulk crystal, with 5 atomic layers and a bare, relaxed back. The lowest 2 are held. For this record DFT relaxed all but the 24 held atoms of the slab's 60 (In₃₀P₃₀), in a periodic cell of 12.49 by 11.77 Å at 90° (1.47 nm²) that is 25 Å high.", "dft": "Plane-wave PAW DFT, with a cutoff of 570 eV (around which the plane waves fade out), a 2×2 mesh of k-points shifted from Γ by 0.5 and 0.5 of a step, Gaussian smearing of 0.01 eV and a dipole correction. Each gas is one molecule in a box, at the same cutoff. Structures were converged on r²SCAN+rVV10's own forces, to 0.03 eV/Å unless a doubt says otherwise, by our optimiser, in which a learned potential only chooses the next point. Each energy is then a single point with a search for lower electronic states, magnetic ones included. The values in HSE06-D3(BJ), rev-vdW-DF2, RPBE and ωB97M-V are such single points on r²SCAN+rVV10's structures, and not those methods' own minima or saddles. RPBE has no dispersion term, so can put a state that dispersion binds, as it does a large adsorbed molecule, far too high.", "search": "Paths were searched with the potential PET-MAD (PET-MAD-S 1.6, learned from r²SCAN without spin), with D3(BJ) added. From 4 choices of reacting atoms it relaxed 112 poses with the bonds half made, tried to climb from 20 of them to saddles, and drove the bonds from 10 other starts, and found 15 paths, repeats included. The choices were of these sorts: with only F drawn to In; with F drawn to In and P to P; with F drawn to In and P to In. 7 of the lowest paths were then tried in DFT. The record gives one that runs downhill from the gas if there is one, and otherwise the lowest, preferring those without side reactions. Each saddle has a negative curvature in DFT, and was followed down on both sides. A lower path, or another reaction altogether, may exist. Any barrier between the gas and the path's start wasn't searched for in DFT. Beside those counts, a second search from 40 new starts, with another learned potential, offered DFT two further paths. The lowest product was sought from poses of the whole gas, and then by 442 relaxations in another learned potential, with the fragments set down at random sites or as in like cases' products. DFT relaxed 4 of the forms that those searches gave. The times that are listed leave out those searches' runs on the potentials.", "zero_point_terms": "They are harmonic, from the vibrations of 12 atoms at and around the reacting bonds, with all the others held.", "warnings": "The optimiser's points go through the program's interface for dynamics, which can warn of a trajectory's energy whenever the search jumps to an unrelated structure. A real change of electronic state at a given structure shows against its single point, and is then listed as a doubt."}, "known_errors": ["This sort of step hasn't been checked against measurements. Where 17 saddles from the same search were set against experiments, mostly for small molecules on silicon and metals, r²SCAN+rVV10's energy from the gas was off by 0.38 eV on average (70% of their mean size), and too low in 16.", "In a random 44 steps with a whole barrier, a harder search from another seed moved that by a mean 0.04 eV (3%), and lowered no highest saddle by over 0.05 eV, but in two it found only a barrier 0.3 or 0.5 eV (5 or 48%) higher. Of eight with a partial or stray path, it lowered one by 1.05 eV (75% of those barriers' mean). Of 11 with no barrier, it gave a saddle in one. ", "Energies are electronic ones, extrapolated to no smearing, with no zero-point, thermal or entropy terms and no spin–orbit coupling. They hold for this slab and coverage, and the slab's size wasn't varied for this case.", "The usual search tries only some starts, at nearby pairs of sites, so for a dissociation it can miss a much easier route, such as an attack from another side or by a farther atom."], "doubts": ["Some of these results are doubtful; see the notes after them."], "reacting_bonds": {"mechanism_searched": "One P–F bond parts. The halves were drawn towards open atoms of the surface, but are free to end anywhere, or to part further.", "site_and_mechanism": "with F drawn to In and P to P", "bonds_to_break": ["F62–P61"], "pairs_that_the_search_drew_together": ["In49–F62", "P56–P61"]}, "outcome": "One saddle was found on the path. The lowest product found with no other bond of the gas parted is another form of F (on 1 In) + PF₂ (on 1 P).", "values": [{"quantity": "barrier", "definition": "The energy of the saddle less that of the path's start.", "eV": {"r²SCAN+rVV10": 0.5, "HSE06-D3(BJ)": 0.56, "rev-vdW-DF2": 0.42, "RPBE": 0.57, "ωB97M-V": 0.6}, "agreement": "The slab's 4 methods with dispersion span 0.18 eV, or 36% of r²SCAN+rVV10's value.", "zero_point_term_to_add_eV": {"r²SCAN+rVV10": -0.03}}, {"quantity": "saddle's energy from the gas", "definition": "The energy of the saddle less that of the reactants apart. It's negative where the saddle lies below the gas's level.", "eV": {"r²SCAN+rVV10": 0.02, "HSE06-D3(BJ)": 0.05, "rev-vdW-DF2": 0.1, "RPBE": 0.68, "ωB97M-V": 0.19}, "agreement": "The slab's 4 methods with dispersion agree on the sign, and span 0.17 eV.", "zero_point_term_to_add_eV": {"r²SCAN+rVV10": 0.0}}, {"quantity": "reverse barrier", "definition": "The energy of the saddle less that of the path's end.", "eV": {"r²SCAN+rVV10": 0.25, "HSE06-D3(BJ)": 0.22, "rev-vdW-DF2": 0.27, "RPBE": 0.28, "ωB97M-V": 0.28}, "agreement": "The slab's 4 methods with dispersion span 0.06 eV, or 24% of r²SCAN+rVV10's value.", "zero_point_term_to_add_eV": {"r²SCAN+rVV10": 0.0}}, {"quantity": "largest rise", "definition": "Each method's own largest rise from one state to a later one, between the reactants and the products, among the states that it calculated. In r²SCAN+rVV10 it's from the path's start to the saddle.", "eV": {"r²SCAN+rVV10": 0.5, "HSE06-D3(BJ)": 0.56, "rev-vdW-DF2": 0.42, "RPBE": 0.68, "ωB97M-V": 0.6}, "agreement": "The slab's 4 methods with dispersion span 0.18 eV, or 36% of r²SCAN+rVV10's value.", "zero_point_term_to_add_eV": {"r²SCAN+rVV10": -0.03}}, {"quantity": "adsorption energy", "definition": "The energy of the path's start less that of the reactants apart. It's negative where the gas binds, before it reacts. Only places near the reacting sites were searched.", "eV": {"r²SCAN+rVV10": -0.48, "HSE06-D3(BJ)": -0.51, "rev-vdW-DF2": -0.31, "RPBE": 0.11, "ωB97M-V": -0.41}, "agreement": "The slab's 4 methods with dispersion agree on the sign, and span 0.20 eV, or 42% of r²SCAN+rVV10's value. RPBE, without dispersion, has the opposite sign to r²SCAN+rVV10.", "zero_point_term_to_add_eV": {"r²SCAN+rVV10": 0.03}}, {"quantity": "reaction energy", "definition": "The energy of the path's end less that of the reactants apart. It's negative where the step releases energy. The product is the minimum in which this path ends, and may not be the lowest.", "eV": {"r²SCAN+rVV10": -0.23, "HSE06-D3(BJ)": -0.17, "rev-vdW-DF2": -0.16, "RPBE": 0.4, "ωB97M-V": -0.09}, "agreement": "The slab's 4 methods with dispersion agree on the sign, and span 0.14 eV, or 61% of r²SCAN+rVV10's value. RPBE, without dispersion, has the opposite sign to r²SCAN+rVV10.", "zero_point_term_to_add_eV": {"r²SCAN+rVV10": -0.01}}, {"quantity": "reaction energy to the lowest product found", "definition": "The energy of the same bond's splitting, to the lowest product of a separate search over sites and conformers, which a learned potential proposed and DFT relaxed. No path to that product was calculated. This case's series take this value. In it P61 is bonded to F63, F64 and P55; F62 is bonded to In49.", "eV": {"r²SCAN+rVV10": -0.34, "HSE06-D3(BJ)": -0.34, "rev-vdW-DF2": -0.24, "RPBE": 0.25, "ωB97M-V": -0.24}, "agreement": "The slab's 4 methods with dispersion agree on the sign, and span 0.10 eV, or 29% of r²SCAN+rVV10's value. RPBE, without dispersion, has the opposite sign to r²SCAN+rVV10."}], "rate_constants": {"about": "log₁₀ of rates in s⁻¹ over one saddle at one site, by harmonic transition-state theory. Each takes its method's energies, and r²SCAN+rVV10's quantum vibrations of the atoms that the zero-point terms cover, with those under 50 cm⁻¹ raised to that. The spread is that of the methods with dispersion. It isn't the whole error, since tunnelling, other paths, anharmonic motion and the other atoms' entropy are left out. None is given where a barrier is too low for the theory, or from a molecule that the method binds by under 3kT. They haven't been checked against measurements, and aren't rates of growth or etching.", "tables": [{"of": "From the gas over the saddle. It's for a free site and an ideal gas at 1 Torr, and holds while adsorbed molecules mostly desorb again. None is given where they would mostly fill the site.", "rates": [{"celsius": 25, "log10_per_second": {"r²SCAN+rVV10": 0.4, "HSE06-D3(BJ)": -0.1, "rev-vdW-DF2": -1.0, "RPBE": -10.8, "ωB97M-V": -2.5}, "spread_in_decades": 2.9}, {"celsius": 250, "log10_per_second": {"r²SCAN+rVV10": 0.9, "HSE06-D3(BJ)": 0.6, "rev-vdW-DF2": 0.0, "RPBE": -5.5, "ωB97M-V": -0.8}, "spread_in_decades": 1.7}, {"celsius": 600, "log10_per_second": {"r²SCAN+rVV10": 1.3, "HSE06-D3(BJ)": 1.1, "rev-vdW-DF2": 0.8, "RPBE": -2.5, "ωB97M-V": 0.3}, "spread_in_decades": 1.0}]}, {"of": "From the path's start over the saddle. The molecule can desorb instead, so this doesn't rank gases by how readily they react.", "rates": [{"celsius": 25, "log10_per_second": {"r²SCAN+rVV10": 4.0, "HSE06-D3(BJ)": 3.0, "rev-vdW-DF2": 5.4, "RPBE": null, "ωB97M-V": 2.3}, "spread_in_decades": 3.1}, {"celsius": 250, "log10_per_second": {"r²SCAN+rVV10": 7.4, "HSE06-D3(BJ)": 6.9, "rev-vdW-DF2": 8.2, "RPBE": null, "ωB97M-V": 6.5}, "spread_in_decades": 1.7}, {"celsius": 600, "log10_per_second": {"r²SCAN+rVV10": 9.3, "HSE06-D3(BJ)": 9.0, "rev-vdW-DF2": 9.8, "RPBE": null, "ωB97M-V": 8.7}, "spread_in_decades": 1.1}]}, {"of": "Backwards from the path's end over the saddle.", "rates": [{"celsius": 25, "log10_per_second": {"r²SCAN+rVV10": 8.1, "HSE06-D3(BJ)": 8.5, "rev-vdW-DF2": 7.8, "RPBE": 7.5, "ωB97M-V": 7.6}, "spread_in_decades": 0.9}, {"celsius": 250, "log10_per_second": {"r²SCAN+rVV10": 9.9, "HSE06-D3(BJ)": 10.2, "rev-vdW-DF2": 9.8, "RPBE": 9.6, "ωB97M-V": 9.6}, "spread_in_decades": 0.6}, {"celsius": 600, "log10_per_second": {"r²SCAN+rVV10": 10.9, "HSE06-D3(BJ)": 11.0, "rev-vdW-DF2": 10.8, "RPBE": 10.7, "ωB97M-V": 10.7}, "spread_in_decades": 0.3}]}]}, "notes": ["The first search's path had its top at +0.02 eV from the reactants apart in r²SCAN+rVV10, and a saddle at which none of the step's bonds was clearly changing. So the search was repeated from another seed. That gave a path whose saddles and end reach +0.02 eV, and whose end, which may be no minimum or may have reacted further, lies at -0.23 eV. It was less sound or not clearly better, so this record gives the first. The first's end lies at -0.23 eV."], "states": {"about": "All of these are r²SCAN+rVV10's, unless a key names another method. An atom's number is its place in the cell, and a bonded neighbour is any atom within about 1.3 times the sum of the covalent radii, which at a saddle can be a mere contact. Energies count from the surface before the step, with any arriving gas far away. An imaginary wavenumber is from DFT's curvature along a direction that the optimiser's model gave, so its size is a lower limit. A slab's gap and edges are those of the whole thin slab at its k-points, surface states and underside included, so they aren't the material's own. Those points omit Γ, so they can overstate even the slab's gap, and serve only to compare states. Where a molecule has no bound empty level, its LUMO is a state of its box. The dipole is the whole cell's, and is positive where its positive end is on top.", "in_order": [{"state": "the surface before the step", "is": "a minimum", "bonded_neighbours_Å": {"In49": "P59 2.51, P55 2.51, P43 2.52", "P56": "In52 2.51, In50 2.51, In39 2.56"}, "bader_charges_e": {"In49": 0.87, "P56": -0.82}, "gap_eV": {"r²SCAN+rVV10": 1.87, "HSE06-D3(BJ)": 2.25}, "band_edges_from_the_vacuum_eV": {"r²SCAN+rVV10": {"highest_filled": -5.66, "lowest_empty": -3.79}, "HSE06-D3(BJ)": {"highest_filled": -5.86, "lowest_empty": -3.61}}, "dipole_e_Å": 0.0}, {"state": "the arriving gas", "is": "a molecule of PF₃", "lengths_Å": {"F62–P61": 1.57}, "bonded_neighbours_Å": {"P61": "F62 1.57, F64 1.57, F63 1.57", "F62": "P61 1.57"}, "bader_charges_e": {"P61": 2.46, "F62": -0.82}, "homo_lumo_gap_eV": {"r²SCAN+rVV10": 7.1, "HSE06-D3(BJ)": 8.03}}, {"state": "the path's start", "is": "a minimum", "energy_eV": -0.48, "lengths_Å": {"F62–P61": 1.56, "In49–F62": 3.64, "P56–P61": 3.81}, "bonded_neighbours_Å": {"In49": "P43 2.52, P59 2.52, P55 2.53, P61 2.97", "P56": "In50 2.51, In52 2.51, In39 2.57", "P61": "F63 1.56, F64 1.56, F62 1.56, In49 2.97", "F62": "P61 1.56"}, "bader_charges_e": {"In49": 0.9, "P56": -0.84, "P61": 2.47, "F62": -0.82, "sum over the atoms from the gas": 0.01}, "gap_eV": {"r²SCAN+rVV10": 1.88, "HSE06-D3(BJ)": 2.26}, "dipole_e_Å": 0.05, "other_bonds_since_the_reactants": "In49–P61 formed"}, {"state": "the saddle", "is": "a saddle", "energy_eV": 0.02, "lengths_Å": {"F62–P61": 2.56, "In49–F62": 2.02, "P56–P61": 2.26}, "imaginary_wavenumber_per_cm": 53, "bonded_neighbours_Å": {"In49": "F62 2.02, P59 2.54, P55 2.54, P43 2.62", "P56": "P61 2.26, In50 2.56, In52 2.57, In39 2.64", "P61": "F63 1.59, F64 1.60, P56 2.26", "F62": "In49 2.02"}, "bader_charges_e": {"In49": 1.2, "P56": -0.8, "P61": 1.82, "F62": -0.76, "sum over the atoms from the gas": -0.59}, "gap_eV": {"r²SCAN+rVV10": 1.84, "HSE06-D3(BJ)": 2.24}, "dipole_e_Å": -0.31}, {"state": "the path's end", "is": "a minimum", "energy_eV": -0.23, "lengths_Å": {"F62–P61": 2.49, "In49–F62": 2.05, "P56–P61": 2.29}, "bonded_neighbours_Å": {"In49": "F62 2.05, P55 2.55, P43 2.56, P59 2.57", "P56": "P61 2.29, In50 2.56, In52 2.57, In39 2.61", "P61": "F64 1.61, F63 1.61, P56 2.29", "F62": "In49 2.05"}, "bader_charges_e": {"In49": 1.18, "P56": -0.76, "P61": 1.78, "F62": -0.77, "sum over the atoms from the gas": -0.66}, "gap_eV": {"r²SCAN+rVV10": 1.85, "HSE06-D3(BJ)": 2.25}, "dipole_e_Å": -0.14}]}, "structures": {"about": "Positions in Å of the reacting groups and the atoms that hold them, with the vacuum along +z. The minima and saddles are r²SCAN+rVV10's. The slab is periodic in its plane, so two bonded atoms may be printed a cell apart.", "the path's start": "In39 6.24 -2.96 12.52; P43 4.16 -1.49 12.43; In49 4.17 0.32 14.19; In50 4.15 -5.47 14.12; In52 8.32 -5.46 14.13; P55 6.24 1.65 14.77; P56 6.23 -4.22 14.76; P59 2.10 1.62 14.79; P61 4.79 -1.23 16.64; F62 4.40 -0.24 17.78; F63 4.32 -2.56 17.32; F64 6.32 -1.32 16.92", "the saddle": "In39 6.20 -2.88 12.41; P43 4.16 -1.39 12.58; In49 4.17 0.34 14.55; In50 3.96 -5.63 14.05; In52 8.57 -5.59 14.09; P55 6.26 1.76 14.81; P56 6.24 -4.54 14.45; P59 2.05 1.74 14.80; P61 5.52 -2.98 15.91; F62 4.25 -0.78 16.23; F63 6.08 -3.53 17.29; F64 6.68 -1.89 15.69", "the path's end": "In39 6.20 -2.83 12.39; P43 4.13 -1.42 12.40; In49 4.24 0.13 14.43; In50 3.94 -5.54 14.12; In52 8.49 -5.54 14.12; P55 6.24 1.66 14.82; P56 6.21 -4.40 14.47; P59 2.15 1.57 14.83; P61 6.31 -3.15 16.38; F62 4.59 -1.53 15.59; F63 7.53 -4.01 17.00; F64 7.25 -1.97 15.85"}, "notes_on_the_results": {"doubts": ["At the saddle none of the step's own bonds is clearly forming or breaking: each is either well beyond a bond's length or little changed by the unstable mode, in which F63 moves most. So it's either a very loose saddle or that of another motion on the way, such as a group's turning. Values that rest on it are this path's, and a better path may lie lower."]}, "run_times": ["search for the step's paths with the learned potential PET-MAD and D3(BJ), 2 runs (64 atoms): 1,078 to 1,096 s each on 16 vCPUs (Intel Xeon).", "starts for a second search with the learned potential PET-MAD and D3(BJ), 2 runs (64 atoms): 106 to 160 s each on 8 vCPUs (Intel Xeon).", "searches for saddles and their ends with a learned potential, and not DFT, 2 runs (64 atoms): 79 to 117 s each on one shared H100.", "single points on a second search's paths with the learned potential PET-MAD and D3(BJ), 2 runs (64 atoms): 25 to 34 s each on 4 vCPUs (AMD EPYC, Intel Xeon).", "r²SCAN+rVV10 relaxation, with the learned potential PET-MAD choosing the steps, 11 runs (60 to 64 atoms): 49 to 426 s each on 16 vCPUs (AMD EPYC, AMD EPYC 9755, Intel Xeon).", "r²SCAN+rVV10 single point, with a search for lower electronic states, 17 runs (60 to 64 atoms): 73 to 297 s each on 16 vCPUs (AMD EPYC, AMD EPYC 9755, Intel Xeon, Intel Xeon 6975P-C).", "r²SCAN+rVV10 relaxation of a molecule in the DFT code, with the learned potential PET-MAD choosing the steps (4 atoms): 31 s on 8 vCPUs (AMD EPYC).", "r²SCAN+rVV10 single point of a molecule in the DFT code, with a search for lower electronic states (4 atoms): 29 s on 8 vCPUs (AMD EPYC).", "r²SCAN+rVV10 search for saddles and their ends in the DFT code, with the learned potential PET-MAD choosing the steps, 2 runs (64 atoms): 1,384 to 3,056 s each on 16 vCPUs (AMD EPYC, Intel Xeon).", "rev-vdW-DF2 single point, with a search for lower electronic states, 2 runs (60 to 64 atoms): 58 to 133 s each on 16 vCPUs (AMD EPYC, AMD EPYC 9755).", "RPBE single point, with a search for lower electronic states, 2 runs (60 to 64 atoms): 44 to 99 s each on 16 vCPUs (AMD EPYC, AMD EPYC 9755).", "HSE06-D3(BJ) single point, with a search for lower electronic states, 2 runs (60 to 64 atoms): 23 to 26 s each on one H100.", "ωB97M-V single point, with a search for lower electronic states (64 atoms): 75 s on one H100.", "rev-vdW-DF2 single point of a molecule in the DFT code, with a search for lower electronic states (4 atoms): 20 s on 8 vCPUs (AMD EPYC).", "RPBE single point of a molecule in the DFT code, with a search for lower electronic states (4 atoms): 9 s on 8 vCPUs (AMD EPYC).", "HSE06-D3(BJ) single point of a molecule in the DFT code, with a search for lower electronic states (4 atoms): 22 s on 8 vCPUs (AMD EPYC).", "ωB97M-V single point of a molecule in the DFT code, with a search for lower electronic states (4 atoms): 47 s on 8 vCPUs (AMD EPYC).", "ωB97M-V single point, with a search for lower electronic states (60 atoms): 61 s on one H200.", "rev-vdW-DF2 single points on 3 structures in the DFT code, with a search for lower electronic states, 2 runs (64 atoms): 258 to 284 s each on 16 vCPUs (AMD EPYC, Intel Xeon).", "RPBE single points on 3 structures in the DFT code, with a search for lower electronic states, 2 runs (64 atoms): 220 to 224 s each on 16 vCPUs (AMD EPYC, Intel Xeon).", "HSE06-D3(BJ) single points on 3 structures in the DFT code, with a search for lower electronic states, 2 runs (64 atoms): 55 to 61 s each on one H100.", "ωB97M-V single points on 3 structures in the DFT code, with a search for lower electronic states, 2 runs (64 atoms): 193 to 206 s each on one H100.", "r²SCAN+rVV10 force constants by finite differences in the DFT code, 8 runs (60 to 64 atoms): 282 to 2,313 s each on 16 vCPUs (AMD EPYC, Intel Xeon).", "r²SCAN+rVV10 force constants by finite differences in the DFT code (4 atoms): 97 s on 8 vCPUs (AMD EPYC)."]}